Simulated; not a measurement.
{"material": "amorphous Hf₂Y₂O₇ on Ga₂AsSb", "family": "amorphous insulators on silicon, germanium and other cubic channels", "design": {"channel": "Ga2AsSb", "host": "Y", "guest": "Hf", "share": 0.5, "nitrogen": 0}, "what": "one cell of amorphous Hf₂Y₂O₇", "formula": "Hf18Y18O63", "method": "Quenched from the melt with the learned potential PET-MAD, which also gave the vibrations, and relaxed with its cell in r²SCAN (our DFT code). The gap with vibrations is from one snapshot, so its difference from the gap at rest is noisy. A gap is at Γ. It passes over one filled level for every 20 anions, and up to as many empty ones that are spread over fewer than ten atoms. The optical permittivity is from r²SCAN in VASP.", "check_against_measurements": {"summary": "This method failed its check, against internal photoemission from one group on 12 channels and photoemission from seven groups on silicon. Between channels, a change in the insulator's conduction edge over the channel's valence edge was 0.68 eV off (root mean square), where 0.5 was allowed and predicting no change gives 0.70. A change of insulator was 0.69 eV off for electrons, against 0.64, and 0.87 for holes, against 0.92. Without silica, both were about twice as far off as predicting no change. Against internal photoemission, the conduction edges of insulators other than silica lay 0.5 eV too low on silicon, on average, and 0.5 eV too high on germanium. Barriers for holes were 0.7 eV too high on average, and Al₂O₃'s and HfO₂'s on silicon 0.9 to 2.3 eV too high. Nine of the alloy channels weren't compared, SiGe among them. The channel's gap, which the barrier for electrons subtracts, is unchecked, as are the density, the permittivity and the bonds.", "properties": {}}, "caveats": ["By our own rule, a cell is partly crystallised if its cations' strongest Bragg peak is over half a perfect crystal's. Glassy ones have 0.15 to 0.4 of it, and some lie between.", "The hybrid's gaps of these glasses can miss those of real films by about 2 eV either way. Silica's is 9.9 eV against a measured 8.9 (Afanas'ev and Stesmans, 2000)."], "quench_ps": 13.8, "partly_crystallised": false, "density_g_cm3": 6.822, "optical_permittivity_zz": 3.797, "gap_ev": {"r2scan": 4.608, "hse06": 5.61, "dielectric_dependent_pbe0": 6.473, "dielectric_dependent_pbe0_with_vibrations": 6.36}, "cations": {"Hf": {"anions_around": 5.833, "median_bond_angstrom": 2.081}, "Y": {"anions_around": 6.667, "median_bond_angstrom": 2.303}}, "largest_force_left_ev_angstrom": 0.04, "structure_from_learned_potential": {"lattice_angstrom": [[11.274, 0.0, 0.0], [0.0, 11.274, 0.0], [0.0, 0.0, 11.274]], "sites_fractional": [["O", 0.9466, 0.5519, 0.0921], ["Y", 0.7272, 0.15, 0.9701], ["O", 0.1866, 0.6866, 0.2566], ["O", 0.3846, 0.1893, 0.2489], ["Y", 0.3738, 0.1456, 0.638], ["Y", 0.9136, 0.2599, 0.3664], ["O", 0.6784, 0.5169, 0.0928], ["Y", 0.6685, 0.4181, 0.4842], ["O", 0.6315, 0.991, 0.9294], ["O", 0.9231, 0.7509, 0.6612], ["Hf", 0.7481, 0.3659, 0.1448], ["O", 0.284, 0.8231, 0.5442], ["O", 0.4186, 0.4544, 0.0878], ["O", 0.4531, 0.8026, 0.9239], ["O", 0.9036, 0.2794, 0.1808], ["Hf", 0.0163, 0.9975, 0.47], ["Hf", 0.5485, 0.8156, 0.2398], ["Hf", 0.7217, 0.169, 0.6393], ["O", 0.6617, 0.9967, 0.6645], ["Hf", 0.2301, 0.2114, 0.8879], ["O", 0.1378, 0.6857, 0.766], ["O", 0.2382, 0.4438, 0.6372], ["Y", 0.7929, 0.8671, 0.9818], ["Hf", 0.1204, 0.3175, 0.5858], ["O", 0.809, 0.1913, 0.7973], ["O", 0.6573, 0.762, 0.0927], ["O", 0.7368, 0.5897, 0.5386], ["O", 0.8777, 0.0719, 0.5997], ["O", 0.8355, 0.3392, 0.9761], ["Y", 0.2195, 0.5195, 0.8382], ["Y", 0.534, 0.6184, 0.0156], ["O", 0.0727, 0.8328, 0.4352], ["Hf", 0.1071, 0.5499, 0.3693], ["O", 0.5296, 0.5285, 0.8406], ["O", 0.7181, 0.7588, 0.3256], ["O", 0.8484, 0.8925, 0.4706], ["O", 0.1839, 0.1787, 0.7129], ["O", 0.7145, 0.3658, 0.688], ["O", 0.0251, 0.4836, 0.8463], ["Y", 0.0264, 0.0576, 0.1224], ["Y", 0.6422, 0.6201, 0.7016], ["Hf", 0.2286, 0.1809, 0.3318], ["Hf", 0.3761, 0.4295, 0.5017], ["O", 0.8383, 0.0311, 0.0786], ["O", 0.3424, 0.1165, 0.9833], ["O", 0.7332, 0.2252, 0.4654], ["Y", 0.4494, 0.2679, 0.0757], ["O", 0.7694, 0.4253, 0.3112], ["Hf", 0.8041, 0.9202, 0.2903], ["Y", 0.3308, 0.923, 0.0249], ["O", 0.7133, 0.7959, 0.7957], ["O", 0.64, 0.9814, 0.274], ["O", 0.8837, 0.9612, 0.8223], ["O", 0.629, 0.2349, 0.1599], ["O", 0.505, 0.3451, 0.4092], ["O", 0.1838, 0.0165, 0.3565], ["O", 0.4471, 0.0505, 0.4799], ["Y", 0.9967, 0.1039, 0.7585], ["Hf", 0.5345, 0.3598, 0.7768], ["O", 0.8079, 0.5542, 0.7979], ["O", 0.2847, 0.2684, 0.4908], ["O", 0.5821, 0.2804, 0.9261], ["Hf", 0.1252, 0.7774, 0.6078], ["O", 0.4042, 0.9144, 0.1939], ["O", 0.1566, 0.4541, 0.2162], ["O", 0.2036, 0.3634, 0.9621], ["O", 0.9533, 0.6154, 0.3177], ["Hf", 0.448, 0.8818, 0.5511], ["Y", 0.0622, 0.7173, 0.1026], ["O", 0.0685, 0.9484, 0.6407], ["O", 0.2256, 0.6144, 0.0215], ["O", 0.548, 0.2176, 0.6559], ["O", 0.0703, 0.1757, 0.4733], ["O", 0.442, 0.6757, 0.182], ["Y", 0.8789, 0.6947, 0.4721], ["O", 0.0749, 0.6247, 0.5287], ["Hf", 0.5511, 0.8926, 0.8067], ["O", 0.5098, 0.479, 0.609], ["Y", 0.2649, 0.8435, 0.3321], ["O", 0.9271, 0.055, 0.3161], ["O", 0.3038, 0.5289, 0.3802], ["O", 0.0733, 0.1403, 0.9406], ["O", 0.1516, 0.9027, 0.0966], ["O", 0.8946, 0.82, 0.1712], ["Y", 0.7987, 0.6351, 0.1909], ["Hf", 0.8598, 0.3812, 0.8053], ["Y", 0.038, 0.3856, 0.0765], ["Hf", 0.9588, 0.6502, 0.8097], ["O", 0.1236, 0.2093, 0.1997], ["Hf", 0.8184, 0.9051, 0.6738], ["O", 0.9806, 0.3046, 0.6927], ["O", 0.4152, 0.975, 0.7172], ["O", 0.5326, 0.7743, 0.6584], ["O", 0.3695, 0.2976, 0.7936], ["O", 0.463, 0.8026, 0.3951], ["Hf", 0.3027, 0.5557, 0.1752], ["O", 0.9482, 0.7523, 0.9441], ["Y", 0.5513, 0.1562, 0.3461], ["O", 0.0415, 0.3965, 0.4427]]}, "structure_after_r2scan": {"lattice_angstrom": [[11.154, 0.059, 0.253], [0.059, 11.526, 0.242], [0.253, 0.242, 11.033]], "sites_fractional": [["O", 0.9563, 0.5745, 0.0469], ["Y", 0.7164, 0.1498, 0.9836], ["O", 0.1885, 0.6865, 0.2548], ["O", 0.3779, 0.1888, 0.2425], ["Y", 0.3807, 0.1415, 0.6398], ["Y", 0.9285, 0.2456, 0.3668], ["O", 0.6983, 0.5321, 0.0545], ["Y", 0.6695, 0.4238, 0.4769], ["O", 0.6261, 0.9928, 0.9378], ["O", 0.9171, 0.7393, 0.6675], ["Hf", 0.7259, 0.3826, 0.1411], ["O", 0.2714, 0.816, 0.5611], ["O", 0.4361, 0.4625, 0.0917], ["O", 0.4613, 0.8024, 0.9243], ["O", 0.8864, 0.338, 0.2056], ["Hf", 0.0174, 0.9894, 0.4685], ["Hf", 0.5479, 0.815, 0.2434], ["Hf", 0.7277, 0.1702, 0.6407], ["O", 0.6733, 0.0006, 0.6701], ["Hf", 0.2258, 0.2148, 0.8916], ["O", 0.1308, 0.6556, 0.771], ["O", 0.2359, 0.4365, 0.6283], ["Y", 0.7998, 0.8725, 0.9863], ["Hf", 0.1264, 0.3116, 0.584], ["O", 0.8061, 0.1903, 0.8022], ["O", 0.6606, 0.7647, 0.0947], ["O", 0.7435, 0.586, 0.5367], ["O", 0.8841, 0.0778, 0.5951], ["O", 0.8296, 0.3283, 0.9847], ["Y", 0.2385, 0.5045, 0.8396], ["Y", 0.5381, 0.6295, 0.0079], ["O", 0.0702, 0.8264, 0.4378], ["Hf", 0.1033, 0.542, 0.3643], ["O", 0.5254, 0.5312, 0.8325], ["O", 0.7207, 0.7652, 0.3257], ["O", 0.847, 0.8945, 0.4738], ["O", 0.1891, 0.1748, 0.7156], ["O", 0.7157, 0.3671, 0.6895], ["O", 0.0352, 0.4503, 0.8624], ["Y", 0.0315, 0.0491, 0.1256], ["Y", 0.6579, 0.6267, 0.7039], ["Hf", 0.2215, 0.1711, 0.3344], ["Hf", 0.3779, 0.4213, 0.4927], ["O", 0.8329, 0.0318, 0.0985], ["O", 0.3392, 0.119, 0.9786], ["O", 0.7463, 0.2393, 0.4637], ["Y", 0.4328, 0.2799, 0.0669], ["O", 0.7147, 0.4789, 0.2889], ["Hf", 0.8011, 0.9266, 0.2867], ["Y", 0.3435, 0.928, 0.0195], ["O", 0.7195, 0.7967, 0.8056], ["O", 0.6327, 0.9814, 0.2761], ["O", 0.8779, 0.9721, 0.8299], ["O", 0.6195, 0.2399, 0.1578], ["O", 0.5098, 0.3353, 0.405], ["O", 0.1782, 0.0074, 0.3404], ["O", 0.4363, 0.0425, 0.4806], ["Y", 0.997, 0.1035, 0.759], ["Hf", 0.5349, 0.367, 0.7688], ["O", 0.8166, 0.5438, 0.8033], ["O", 0.2894, 0.2613, 0.4859], ["O", 0.5763, 0.2816, 0.922], ["Hf", 0.1055, 0.7577, 0.6189], ["O", 0.4039, 0.9125, 0.1953], ["O", 0.1523, 0.4627, 0.2044], ["O", 0.2239, 0.3539, 0.9868], ["O", 0.9525, 0.6101, 0.3047], ["Hf", 0.4353, 0.8758, 0.5605], ["Y", 0.07, 0.7296, 0.0985], ["O", 0.0445, 0.9316, 0.6472], ["O", 0.2385, 0.6145, 0.0104], ["O", 0.55, 0.219, 0.6564], ["O", 0.0833, 0.1619, 0.4796], ["O", 0.4442, 0.6789, 0.1833], ["Y", 0.8799, 0.6993, 0.4658], ["O", 0.07, 0.6183, 0.5223], ["Hf", 0.5643, 0.8986, 0.8055], ["O", 0.5072, 0.4755, 0.5979], ["Y", 0.2629, 0.8329, 0.3392], ["O", 0.927, 0.055, 0.3175], ["O", 0.3021, 0.5184, 0.3691], ["O", 0.0641, 0.1502, 0.9471], ["O", 0.158, 0.9055, 0.0838], ["O", 0.9045, 0.8268, 0.1729], ["Y", 0.794, 0.6366, 0.1872], ["Hf", 0.8592, 0.3714, 0.808], ["Y", 0.0343, 0.3915, 0.073], ["Hf", 0.9627, 0.6227, 0.8567], ["O", 0.1006, 0.2108, 0.2152], ["Hf", 0.8346, 0.9028, 0.6795], ["O", 0.9803, 0.2977, 0.6911], ["O", 0.4146, 0.9718, 0.7246], ["O", 0.5467, 0.7819, 0.6567], ["O", 0.3621, 0.3158, 0.7943], ["O", 0.456, 0.7971, 0.403], ["Hf", 0.3074, 0.5594, 0.1705], ["O", 0.9614, 0.7727, 0.9344], ["Y", 0.5434, 0.1555, 0.3382], ["O", 0.045, 0.3851, 0.4393]]}, "run_times": ["r²SCAN and HSE06 on the channel's crystal in our DFT code (8 atoms): 91 s on 16 vCPUs (AMD EPYC).", "melt, quench and vibrations of the glass with PET-MAD, 6 runs (99 atoms): 831 to 927 s each on 4 vCPUs (Intel Xeon).", "r²SCAN relaxation of the glass in our DFT code, 6 runs (99 atoms): 112 to 301 s each on 16 vCPUs (AMD EPYC, Intel Xeon).", "levels of the glass in our DFT code, once with HSE06 and twice with dielectric-dependent PBE0, 6 runs (99 atoms): 342 to 863 s each on 16 vCPUs (AMD EPYC, Intel Xeon).", "melt and quench of the insulator on the channel with PET-MAD, 10 runs (232 atoms): 831 to 1,155 s each on 16 vCPUs (Intel Xeon).", "r²SCAN relaxation of the stack in our DFT code, 10 runs (232 atoms): 315 to 903 s each on 16 vCPUs (AMD EPYC, Intel Xeon)."]}